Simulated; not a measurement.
{"formula": "Fe3O2F4", "space_group": "P1", "property": "magnetic ground state among collinear orders", "method": {"name": "r²SCAN+U (U = 2.5 eV on Fe)", "program": "dft", "known_error": "On oxides and halides with a U in our tests, it told rightly whether a magnet has a net moment or is an antiferromagnet in 158 of 184, missed measured ordered moments by 0.3 μB on average, and gave an order to 10 of 11 that really have none. Its competing phases and elements may have used any of our builds. Put on one zero, their energies agreed within 0.13 meV per atom in nine of ten, but about one magnetic run in fifty ended in another state."}, "notes": ["The moments are spins alone, and a site's is that within a sphere whose radius is about 0.4 of its atom's shortest bond.", "A label such as Fe1 counts that element's sites, in the structure's order.", "In our tests on five chlorides and bromides, the gap in r²SCAN with a U was up to 1.5 eV too narrow. We have tested no fluoride, whose gap may be several eV too narrow."], "caution": "Some of these results are doubtful; see the notes after them.", "structure": {"cell": {"a": 5.638, "b": 5.626, "c": 7.243, "alpha": 72.81, "beta": 72.43, "gamma": 73.74}, "sites": [["Fe", "1a", 0, 0, 0], ["Fe", "1a", 0.0183, 0.0233, 0.4965], ["Fe", "1a", 0.341, 0.3387, 0.6592], ["Fe", "1a", 0.3784, 0.3148, 0.1621], ["Fe", "1a", 0.6582, 0.6559, 0.8054], ["Fe", "1a", 0.6929, 0.7106, 0.3315], ["O", "1a", 0.2404, 0.2366, 0.4588], ["O", "1a", 0.4398, 0.436, 0.8647], ["O", "1a", 0.641, 0.0308, 0.1618], ["O", "1a", 0.7904, 0.7865, 0.5284], ["F", "1a", 0.047, 0.6166, 0.1655], ["F", "1a", 0.1157, 0.1008, 0.1957], ["F", "1a", 0.3227, 0.7222, 0.4798], ["F", "1a", 0.3793, 0.959, 0.8396], ["F", "1a", 0.5843, 0.5753, 0.1263], ["F", "1a", 0.7239, 0.3244, 0.4756], ["F", "1a", 0.909, 0.9007, 0.7909], ["F", "1a", 0.9615, 0.3799, 0.8373]], "relaxed_in": "r²SCAN+U (U = 2.5 eV on Fe)", "starting_structure": "a calculated one from the Materials Project"}, "values": {"magnetic_order": "ferrimagnetic", "kind_of_order_is_decided_in_this_method": true, "net_moment_μB_per_formula_unit": 1.0, "magnetisation_T": 0.11, "site_moments_μB": {"Fe1": -3.44, "Fe2": 3.91, "Fe3": -3.34, "Fe4": 3.86, "Fe5": 3.85, "Fe6": -3.83, "O1": 0.28, "O2": 0.28, "O3": -0.03, "O4": 0.06, "F1": -0.06, "F2": 0.07, "F5": 0.07, "F7": 0.05}, "list_of_orders": [{"order": "the ground state's order (spins opposed in none of the Fe4–Fe5 pairs at 3.03 Å, none of the Fe2–Fe4 pairs at 3.05 Å, all of the Fe5–Fe6 pairs at 3.35 Å, all of the Fe4–Fe6 pairs at 3.45 Å, all of the Fe1–Fe2 pairs at 3.69 Å and all of the Fe3–Fe4 pairs at 3.71 Å)", "energy_meV_per_magnetic_atom": -127}, {"order": "spins opposed in all of the Fe4–Fe5 pairs at 3.03 Å, none of the Fe2–Fe4 pairs at 3.05 Å, all of the Fe5–Fe6 pairs at 3.35 Å, all of the Fe4–Fe6 pairs at 3.45 Å, all of the Fe1–Fe2 pairs at 3.69 Å and none of the Fe3–Fe4 pairs at 3.71 Å", "energy_meV_per_magnetic_atom": -121}, {"order": "spins opposed in all of the Fe4–Fe5 pairs at 3.03 Å, none of the Fe2–Fe4 pairs at 3.05 Å, all of the Fe5–Fe6 pairs at 3.35 Å, all of the Fe4–Fe6 pairs at 3.45 Å, all of the Fe1–Fe2 pairs at 3.69 Å and all of the Fe3–Fe4 pairs at 3.71 Å", "energy_meV_per_magnetic_atom": -113}, {"order": "parallel spins", "energy_meV_per_magnetic_atom": 0}]}, "ground_state": {"method": "r²SCAN+U", "program": "dft", "energy_above_hull_meV_per_atom": 54}, "notes_on_the_results": {"notes": ["By their coarse meshes of k-points, the list's energies can be several meV off.", "Another structure of this formula, one from the Materials Project in space group C2, lies 18 meV per atom below the crystal.", "Spins are parallel out to 3.24 Å, and opposed in all of the Fe5–Fe6 pairs at 3.30 Å and in all of the Fe3–Fe5 pairs at 3.40 Å. The pairs that F bridges at over 140° are Fe–F–Fe at 3.92 Å (141°), all opposed.", "This is the lowest state found from 48 collinear starts. The list's distances and energies, per Fe, are from rougher runs with fewer k-points, on the structure relaxed from parallel spins. With the two compared states relaxed and with the full k-points, this state lies 135 meV per Fe below parallel spins. The list leaves out further states, from −110 up.", "The electrons with a U may settle in several states, and this is the lowest that a search found in this cell."]}}